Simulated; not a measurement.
{"formula": "KCaCrBr6", "space_group": "P-31c", "property": "refractive index and optical absorption", "method": {"name": "r²SCAN+U+rVV10 by independent particles, moved to HSE06's gap, without excitons, local fields, phonons or spin–orbit coupling", "program": "dft", "known_error": "We have no test on magnets, and in our tests on 54 other crystals with direct gaps over 1.2 eV, it missed the refractive index measured below the gap by 3% on average."}, "notes": ["In a magnet one shift for all transitions is crude, and those within an ion's own shell, which colour many such crystals, are missing.", "The onsets share the error of HSE06's gap. In our tests on 44 magnetic insulators of 3d metals, HSE06 missed the measured gap, mostly an edge of absorption, by 0.7 eV on average, and was usually too wide.", "The remaining notes are on the crystal's structure and ground state.", "In our tests on five chlorides and bromides, the gap in r²SCAN with a U was up to 1.5 eV too narrow.", "r²SCAN+U+rVV10 can choose the wrong magnetic order, or give one to a crystal that really has none."], "caution": "The crystal's structure or ground state is in some doubt; see the notes after the results.", "values": {"refractive_index_at_long_wavelengths": 1.83, "electronic_permittivity": 3.35, "refractive_index_at_589_nm": 1.9, "refractive_index_at_589_nm_by_polarisation": {"across c": 1.9, "along c": 1.88}, "birefringence_at_long_wavelengths": 0.02, "birefringence_at_589_nm": 0.023, "abbe_number": 16, "onset_of_direct_absorption_at_1_per_μm_eV": 3.35, "onset_above_band_gap_eV": 0.02, "onset_of_direct_absorption_at_10_per_μm_eV": 3.51, "direct_absorption_at_589_nm_per_μm": 0, "efficiency_of_an_ideal_solar_cell_0.5_μm_thick_by_direct_absorption_percent": 2.0}, "structure": {"cell": {"a": 7.069, "c": 13.446}, "sites": [["K", "2b", 0, 0, 0], ["Ca", "2c", "1/3", "2/3", 0.25], ["Cr", "2d", "2/3", "1/3", 0.25], ["Br", "12i", 0.0368, 0.3859, 0.6388]], "relaxed_in": "r²SCAN+U+rVV10 (U = 1 eV on Cr)", "starting_structure": "a calculated one from the Alexandria database"}, "ground_state": {"method": "r²SCAN+U+rVV10", "program": "dft", "energy_above_hull_meV_per_atom": 46, "magnetic_order": "ferromagnetic", "kind_of_order_is_decided_in_this_method": false}, "notes_on_the_results": {"notes": ["Every transition is moved up by 0.94 eV, which makes the least direct gap 3.33 eV, as in HSE06. That is also its band gap.", "The transition across r²SCAN+U+rVV10's least direct gap, at M, is forbidden or nearly so: its Kane energy 2|p|²/m is under 0.01 eV. The first transition at that point whose mean Kane energy is 1 eV or more lies 0.69 eV higher.", "Up to 10 eV, the mean ε₂, smoothed by 0.1 eV, has peaks of 2.3 at 4.1 eV, 5.2 at 5.6 eV, 3.2 at 7.4 eV and 3.7 at 9.1 eV.", "The remaining notes are on the crystal's structure and ground state.", "The magnetic order is undecided, since the lowest states are too close to rank with confidence. The spins lie 7.1 Å or more apart and hardly couple, so they would be paramagnetic at all but the lowest temperatures."]}, "run_times": {"this_property": ["HSE06 single point with band energies (18 atoms, 18 k-points, bands at 3 k-points, spin-polarised): 84 s on 16 vCPUs (Intel Xeon).", "r²SCAN+U+rVV10 single point with independent-particle optics (18 atoms, 96 k-points, 199 bands, k·p interpolation between the k-points, spin-polarised): 2.5 min on 16 vCPUs (Intel Xeon).", "r²SCAN+U+rVV10 single point with independent-particle optics (18 atoms, 96 k-points, 1 k-point for the optics, 56 empty bands, spin-polarised): 88 s on 16 vCPUs (Intel Xeon).", "Together these used 87 vCPU-minutes."]}}